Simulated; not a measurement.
{"case": "As in place of Si at the interface of NiSi₂(111) on Si(111), type B", "method": "The results below are calculated by density functional theory, and not measured. Each follows the name of its functional. The learned potential PET-MAD relaxed 187 starting structures. From its lowest and displacements of the best, r²SCAN in our DFT code (PAW, 500 eV, Gaussian smearing of 0.1 eV) relaxed 16 to 0.02 eV/Å on a shifted 3×3 k-mesh, and gave the listed sites' values on 6×6. The slab has a dipole correction. Its two ends are held, at the distance that PET-MAD's relaxation or else the clean cell gave, unless r²SCAN's stress across it was over 0.3 GPa and so reset that. HSE06, also in our DFT code, ran on the whole cell at r²SCAN's structures. Its value is its difference from r²SCAN on 4×4, added to r²SCAN's. Taking that on 3×3 instead moves the energies and shifts that are given by up to 0.05 eV. For 1 of HSE06's sites our DFT code warned that a state with a gap or unpaired electrons might lie lower, which wasn't pursued. Band edges are the bulk crystal's in the same functional, placed in the cell by the potential at its atoms. For the lower density, only each region's lowest site, and any undistorted rival of a distorted one, were relaxed again by r²SCAN in a wider cell, with spin where they had it and values on 3×3. The meshes leave a change of under about 0.03 eV between the densities unresolved. A site has spin only where a moment is given. Nothing has spin–orbit coupling.", "check_against_measurements": "This method failed its check against measurements: r²SCAN missed 14 segregation and partition energies at silicides and germanides by 0.46 eV (root mean square), against 0.28 eV for guessing zero, though nearly all of those rest on one study each and about half weren't at equilibrium. Its shifts at the lowest site missed 22 measured changes in the effective barrier, mostly at unknown densities of dopant, by 0.26 eV, against 0.29 eV for guessing no change, and had the right sign for only 11 of the 15 that were 0.1 eV or more. No measurement tested the segregation energy from the semiconductor's interior, which site is lowest, the barriers themselves, or any value in HSE06 or at the lower density.", "numerical_checks": "In 24 cases at contacts, r²SCAN single points in VASP came within 0.08 eV of our DFT code's for one segregation energy each and any shift, and a finer k-mesh moved those by up to 0.04 eV. A longer search found no lower site for that energy but for a form of Se in Si that only a dense sheet can take. A slab thinner by a fifth moved four dopants' energies at one contact by up to 0.07 eV from the semiconductor's interior and 0.13 eV from the metal's.", "limits": "This is one ordered interface at 0 K, with one dopant atom in each cell. It has no steps, dislocations, vacancies, clusters or second phases, which can dominate a real sample, and nothing tests whether so much of the dopant would dissolve.", "interface": "Calculated figures here are r²SCAN's, unless another method is named. NiSi₂ (fluorite type, space group Fm-3m, with a = 5.39 Å before straining) is laid with its (111) face on Si(111), and its [−1 0 1] direction along the semiconductor's [1 0 −1]. The semiconductor has r²SCAN's own lattice, and the contact is strained to fit it, by +1.1% both along that direction and across it. That leaves it under a mean tension of 2.2 GPa, which a relaxed film lacks. That stress lowers a dopant's energy inside the contact by about 0.07 eV for each 5 Å³ that it adds, and does the opposite for one that shrinks the crystal. The Si ends in a plane of 4 Si. The next plane has 4 Si, and the one over it 4 Ni. The bonds from the semiconductor to the contact, up to 1.2 times the sum of the covalent radii, are 4 Si–Si of 2.36 Å. In type B the silicide is turned by 180° about the normal. Each Ni atom at the interface has seven Si neighbours. The slab has 29 Å of the semiconductor under 14 Å of the contact. The contact's far face is held on the strained crystal's sites, and is bare. Hydrogen closes every bond of the semiconductor's far face. The learned potential PET-MAD searched over where each crystal ends and how the two lie, with single atoms of Ni and Si added or removed, and r²SCAN relaxed 3 of its lowest structures. The lowest with no twin inside the Si was taken. Short anneals with that potential then found no lower arrangement of the same atoms. The search may have missed a lower structure, and kept only abrupt ones, so any mixing or further reaction of the two crystals is left out. The structure wasn't compared with a measured one.", "definitions": "The segregation energy is that of the cell with As on the lowest site found at the interface, less that with it on the lowest found in one side's interior, both in place of Si. It is negative where the dopant prefers the interface, which reaches from about 4.5 Å under the boundary to 3.4 Å over it. The boundary is the height at which Si, below, meets NiSi₂. The energies in sites count from that lowest site at the interface. Every cell is neutral and has one dopant, so in an interior too the dopants form a sheet. Its carriers can pass to the other side, 1 to 2 nm away, so that reference isn't a bulk crystal's at a set Fermi level. The shift is the doped cell's barrier for electrons less the clean cell's, from the electrostatic potential at the deep atoms of each side, so that it includes any band bending in the first 1 to 2 nm. The barrier for holes changes by as much the other way. A barrier lies between the Fermi level and a band edge of bulk Si, and is negative where the Fermi level is in that band. As was also tried in place of Ni or as an interstitial, with DFT only where the potential put that near the lowest. Sites that replace different atoms are compared at the chemical potentials that the crystals Si and NiSi₂ set.", "warnings": ["Some of these results are doubtful; see the notes after them."], "dopant_density_in_1e14_per_cm2": 1.95, "segregation_energy_eV": {"from the interior of Si": {"r2SCAN": -0.5, "HSE06": -0.58}, "from the interior of NiSi₂": {"r2SCAN": -0.98, "HSE06": -0.89}}, "electron_barrier_shift_eV": {"r2SCAN": -0.59, "HSE06": -0.71}, "lowest_site_at_the_interface": {"relaxed_in": "r2SCAN", "place": "the first atomic layer of Si", "sort": "in place of Si", "height_over_the_boundary_A": -1.2, "neighbours": "4 Si at 2.42 to 2.44 Å", "replaces_atom": 78}, "partition_energy_eV": {"inside NiSi₂ less inside Si": {"r2SCAN": 0.48, "HSE06": 0.31}}, "barriers_eV": {"r2SCAN": {"clean": {"for electrons": 0.69, "for holes": 0.09}, "doped": {"for electrons": 0.1, "for holes": 0.68}}, "HSE06": {"clean": {"for electrons": 0.87, "for holes": 0.28}, "doped": {"for electrons": 0.16, "for holes": 0.99}}}, "at_a_lower_density_in_r2SCAN": {"dopant_density_in_1e14_per_cm2": 0.49, "segregation_energy_eV": {"from the interior of Si": -0.45, "from the interior of NiSi₂": -1.1}, "electron_barrier_shift_eV": -0.14, "neighbours_at_the_interface": "4 Si at 2.42 to 2.43 Å"}, "sites": [{"relaxed_in": "r2SCAN", "place": "the interior of Si", "sort": "in place of Si", "height_over_the_boundary_A": -14.5, "neighbours": "4 Si at 2.42 to 2.44 Å", "replaces_atom": 36, "counts_as_the_interface": false, "energy_eV": {"r2SCAN": 0.5, "HSE06": 0.58}, "raises_the_upper_ends_levels_against_the_lowers_by_eV": {"r2SCAN": 0.77}}, {"relaxed_in": "r2SCAN", "place": "the sixth atomic layer of Si", "sort": "in place of Si", "height_over_the_boundary_A": -8.3, "neighbours": "4 Si at 2.42 to 2.44 Å", "replaces_atom": 40, "counts_as_the_interface": false, "energy_eV": {"r2SCAN": 0.41}, "raises_the_upper_ends_levels_against_the_lowers_by_eV": {"r2SCAN": 0.72}}, {"relaxed_in": "r2SCAN", "place": "the third atomic layer of Si", "sort": "in place of Si", "height_over_the_boundary_A": -4.3, "neighbours": "4 Si at 2.43 to 2.44 Å", "replaces_atom": 43, "counts_as_the_interface": true, "energy_eV": {"r2SCAN": 0.25, "HSE06": 0.28}, "electron_barrier_shift_eV": {"r2SCAN": -0.7, "HSE06": -0.86}}, {"relaxed_in": "r2SCAN", "place": "the second atomic layer of Si", "sort": "in place of Si", "height_over_the_boundary_A": -2.0, "neighbours": "4 Si at 2.41 to 2.44 Å", "replaces_atom": 77, "counts_as_the_interface": true, "energy_eV": {"r2SCAN": 0.09, "HSE06": 0.1}, "electron_barrier_shift_eV": {"r2SCAN": -0.65, "HSE06": -0.81}}, {"relaxed_in": "r2SCAN", "place": "the first atomic layer of Si", "sort": "in place of Si", "height_over_the_boundary_A": -1.2, "neighbours": "4 Si at 2.42 to 2.44 Å", "replaces_atom": 78, "counts_as_the_interface": true, "energy_eV": {"r2SCAN": 0.0, "HSE06": 0.0}, "electron_barrier_shift_eV": {"r2SCAN": -0.59, "HSE06": -0.71}}, {"relaxed_in": "r2SCAN", "place": "the first atomic layer of NiSi₂", "sort": "in place of Si", "height_over_the_boundary_A": 1.0, "neighbours": "1 Si at 2.38 Å and 3 Ni at 2.42 to 2.43 Å", "replaces_atom": 79, "counts_as_the_interface": true, "energy_eV": {"r2SCAN": 0.2}, "electron_barrier_shift_eV": {"r2SCAN": -0.23}}, {"relaxed_in": "r2SCAN", "place": "the interior of NiSi₂", "sort": "in place of Si", "height_over_the_boundary_A": 7.3, "neighbours": "4 Ni at 2.40 to 2.41 Å", "replaces_atom": 105, "counts_as_the_interface": false, "energy_eV": {"r2SCAN": 0.98, "HSE06": 0.89}}, {"relaxed_in": "r2SCAN", "place": "the interior of NiSi₂", "sort": "in place of Si", "height_over_the_boundary_A": 8.8, "neighbours": "4 Ni at 2.39 to 2.42 Å", "replaces_atom": 109, "counts_as_the_interface": false, "energy_eV": {"r2SCAN": 1.03}}], "change_in_an_electrons_potential_energy": {"about": "In r²SCAN, with the dopant on that lowest site: the median over the other atoms in slices of 4 Å, against the deep atoms of Si.", "height_over_the_boundary_A": [-30, -27, -22, -17, -14, -10, -6, -2, 2, 6, 10, 14], "eV": [0.0, 0.0, 0.0, 0.0, 0.0, -0.01, -0.03, 0.05, 0.41, 0.55, 0.59, 0.58]}, "structures": {"about": "Cartesian positions in Å, both relaxed in r²SCAN. The doped one has the lowest site at the interface, and began from PET-MAD's relaxed structure. Atoms count from 1.", "cell": [[7.6993, 0.0, 0.0], [-3.8496, 6.6678, 0.0], [0.0, 0.0, 59.7085]], "boundary_z": 38.21, "held_atoms": [1, 2, 8, 9, 15, 16, 22, 23, 29, 30, 31, 32, 111, 113, 114, 121, 123, 124, 131, 133, 134, 141, 143, 144], "clean": ["Si 3.845 2.228 7.995", "Si 5.770 3.340 8.754", "Si -1.931 3.341 11.108", "Si -0.007 4.453 11.895", "Si -0.009 4.453 14.251", "Si 1.916 5.565 15.037", "Si 1.914 5.565 17.394", "Si 1.922 5.563 7.995", "Si -0.003 0.006 8.755", "Si 7.693 0.007 11.109", "Si 1.918 1.119 11.895", "Si 1.916 1.119 14.252", "Si 3.841 2.231 15.037", "Si 3.839 2.231 17.394", "Si -0.003 2.229 7.996", "Si 1.921 3.341 8.756", "Si 1.919 3.341 11.110", "Si 3.843 4.453 11.896", "Si 3.841 4.453 14.252", "Si -1.934 5.565 15.037", "Si -1.935 5.565 17.394", "Si -1.929 5.562 7.995", "Si 3.846 0.006 8.754", "Si 3.843 0.007 11.109", "Si 5.767 1.119 11.895", "Si 5.766 1.119 14.251", "Si -0.009 2.231 15.037", "Si -0.011 2.231 17.394", "H 3.842 2.230 6.500", "H 1.920 5.561 6.500", "H 0.000 2.229 6.501", "H -1.929 5.562 6.500", "Si 7.688 0.009 18.180", "Si 7.686 0.010 20.537", "Si 1.911 1.121 21.322", "Si 1.910 1.122 23.679", "Si 3.834 2.234 24.465", "Si 3.832 2.234 26.822", "Si 5.756 3.346 27.607", "Si 5.755 3.346 29.964", "Si -0.020 4.458 30.750", "Si -0.023 4.459 33.107", "Si 1.902 5.571 33.892", "Si 5.763 3.343 18.180", "Si -1.938 3.343 20.537", "Si -0.013 4.455 21.322", "Si -0.015 4.456 23.679", "Si 1.909 5.567 24.465", "Si 1.907 5.568 26.822", "Si 7.681 0.012 27.607", "Si 7.680 0.012 29.964", "Si 1.905 1.124 30.750", "Si 1.902 1.125 33.107", "Si 3.826 2.237 33.892", "Si 3.839 0.009 18.180", "Si 3.837 0.010 20.537", "Si 5.761 1.121 21.322", "Si 5.759 1.122 23.679", "Si -0.016 2.233 24.465", "Si -0.018 2.234 26.822", "Si 1.907 3.346 27.607", "Si 1.905 3.346 29.964", "Si 3.829 4.458 30.750", "Si 3.827 4.459 33.107", "Si -1.948 5.571 33.892", "Si 1.914 3.343 18.180", "Si 1.912 3.344 20.536", "Si 3.836 4.455 21.322", "Si 3.834 4.456 23.679", "Si -1.941 5.567 24.465", "Si -1.943 5.568 26.822", "Si 3.831 0.012 27.607", "Si 3.830 0.012 29.964", "Si 5.754 1.124 30.750", "Si 5.752 1.125 33.107", "Si -0.023 2.237 33.892", "Si 1.907 5.567 36.251", "Si 7.682 0.010 37.032", "Si 7.652 0.027 39.392", "Ni 1.877 5.584 40.234", "Si 1.863 5.592 42.462", "Si 1.875 1.140 40.777", "Ni -0.063 4.481 43.215", "Si 3.831 2.233 36.251", "Si 5.757 3.344 37.032", "Si 5.728 3.361 39.393", "Ni 3.802 2.250 40.234", "Si 3.788 2.258 42.462", "Si -0.050 4.474 40.777", "Ni 1.862 1.147 43.215", "Si -1.943 5.567 36.251", "Si 3.832 0.010 37.032", "Si 3.803 0.027 39.393", "Ni -1.973 5.584 40.235", "Si -1.987 5.591 42.462", "Si 5.725 1.140 40.777", "Ni 3.787 4.481 43.215", "Si -0.018 2.233 36.251", "Si 1.907 3.344 37.032", "Si 1.878 3.361 39.392", "Ni -0.048 2.250 40.234", "Si -0.062 2.258 42.462", "Si 3.800 4.474 40.777", "Ni 5.712 1.147 43.215", "Si 5.732 1.135 45.525", "Si 1.866 3.367 43.935", "Ni 3.811 0.021 46.274", "Si 3.834 0.008 48.603", "Si -0.035 2.242 47.041", "Ni -1.935 5.562 49.360", "Si -1.929 5.558 51.691", "Si 5.766 1.115 50.157", "Ni 3.845 4.446 52.450", "Si 3.846 0.001 53.209", "Si 3.808 4.469 45.525", "Si 3.790 0.034 43.935", "Ni 1.886 3.355 46.274", "Si 1.909 3.342 48.603", "Si -1.960 5.576 47.041", "Ni -0.011 2.228 49.360", "Si -0.004 2.224 51.691", "Si 3.842 4.449 50.157", "Ni 5.770 1.112 52.450", "Si 1.921 3.335 53.209", "Si 1.883 1.135 45.525", "Si 5.715 3.368 43.935", "Ni 7.661 0.022 46.274", "Si 7.684 0.008 48.603", "Si 3.814 2.242 47.041", "Ni 1.914 5.561 49.360", "Si 1.920 5.558 51.691", "Si 1.917 1.115 50.157", "Ni -0.004 4.446 52.450", "Si 7.695 0.001 53.209", "Si -0.042 4.468 45.525", "Si 7.640 0.033 43.935", "Ni 5.736 3.355 46.274", "Si 5.759 3.342 48.603", "Si 1.890 5.576 47.041", "Ni 3.839 2.228 49.360", "Si 3.845 2.224 51.691", "Si -0.008 4.449 50.157", "Ni 1.921 1.112 52.450", "Si 5.771 3.335 53.209"], "doped": ["Si 3.845 2.228 7.939", "Si 5.770 3.340 8.698", "Si -1.935 3.343 11.054", "Si -0.011 4.455 11.842", "Si -0.016 4.458 14.199", "Si 1.908 5.570 14.986", "Si 1.903 5.573 17.344", "Si 1.922 5.563 7.940", "Si -0.003 0.006 8.699", "Si 7.690 0.009 11.054", "Si 1.914 1.121 11.842", "Si 1.909 1.124 14.199", "Si 3.833 2.236 14.986", "Si 3.828 2.239 17.344", "Si -0.003 2.229 7.940", "Si 1.921 3.341 8.701", "Si 1.915 3.344 11.056", "Si 3.839 4.455 11.842", "Si 3.834 4.458 14.200", "Si -1.942 5.570 14.986", "Si -1.947 5.573 17.344", "Si -1.929 5.562 7.939", "Si 3.846 0.006 8.699", "Si 3.840 0.010 11.054", "Si 5.764 1.121 11.842", "Si 5.759 1.124 14.199", "Si -0.017 2.236 14.986", "Si -0.022 2.239 17.344", "H 3.842 2.230 6.444", "H 1.920 5.561 6.445", "H 0.000 2.229 6.445", "H -1.929 5.562 6.444", "Si 7.676 0.017 18.131", "Si 7.671 0.019 20.489", "Si 1.896 1.131 21.276", "Si 1.891 1.134 23.634", "Si 3.814 2.246 24.421", "Si 3.809 2.249 26.780", "Si 5.733 3.361 27.565", "Si 5.728 3.364 29.923", "Si -0.047 4.475 30.711", "Si -0.053 4.478 33.073", "Si 1.876 5.594 33.846", "Si 5.751 3.351 18.131", "Si -1.953 3.353 20.489", "Si -0.029 4.465 21.275", "Si -0.034 4.468 23.633", "Si 1.889 5.580 24.419", "Si 1.884 5.583 26.777", "Si 7.657 0.027 27.563", "Si 7.652 0.030 29.921", "Si 1.876 1.142 30.707", "Si 1.876 1.148 33.064", "Si 3.795 2.257 33.862", "Si 3.827 0.017 18.131", "Si 3.822 0.020 20.489", "Si 5.745 1.131 21.275", "Si 5.740 1.134 23.633", "Si -0.036 2.246 24.420", "Si -0.041 2.249 26.778", "Si 1.882 3.361 27.564", "Si 1.878 3.364 29.922", "Si 3.802 4.476 30.707", "Si 3.796 4.473 33.063", "Si -1.985 5.594 33.845", "Si 1.902 3.351 18.130", "Si 1.897 3.353 20.489", "Si 3.820 4.465 21.275", "Si 3.815 4.468 23.634", "Si -1.960 5.580 24.420", "Si -1.966 5.583 26.777", "Si 3.807 0.026 27.565", "Si 3.802 0.029 29.923", "Si 5.726 1.141 30.707", "Si 5.715 1.147 33.063", "Si -0.055 2.250 33.846", "Si 1.813 5.565 36.197", "As 7.639 0.037 37.016", "Si 7.624 0.046 39.455", "Ni 1.854 5.608 40.229", "Si 1.854 5.600 42.466", "Si 1.854 1.163 40.808", "Ni -0.072 4.488 43.212", "Si 3.787 2.261 36.215", "Si 5.694 3.360 37.052", "Si 5.699 3.381 39.413", "Ni 3.771 2.270 40.233", "Si 3.778 2.266 42.471", "Si -0.078 4.493 40.792", "Ni 1.855 1.155 43.223", "Si -1.931 5.563 36.197", "Si 3.789 0.060 37.052", "Si 3.774 0.045 39.413", "Ni -2.008 5.606 40.229", "Si -1.998 5.600 42.466", "Si 5.687 1.164 40.809", "Ni 3.777 4.486 43.223", "Si -0.061 2.319 36.197", "Si 1.880 3.362 37.052", "Si 1.848 3.380 39.412", "Ni -0.077 2.261 40.229", "Si -0.072 2.264 42.466", "Si 3.770 4.484 40.807", "Ni 5.700 1.156 43.224", "Si 5.732 1.136 45.534", "Si 1.854 3.376 43.944", "Ni 3.812 0.021 46.278", "Si 3.841 0.004 48.606", "Si -0.034 2.242 47.043", "Ni -1.929 5.559 49.362", "Si -1.929 5.558 51.691", "Si 5.771 1.113 50.159", "Ni 3.845 4.446 52.450", "Si 3.846 0.001 53.209", "Si 3.807 4.469 45.534", "Si 3.780 0.040 43.944", "Ni 1.886 3.357 46.278", "Si 1.916 3.339 48.606", "Si -1.960 5.577 47.043", "Ni -0.004 2.224 49.362", "Si -0.004 2.224 51.691", "Si 3.847 4.446 50.159", "Ni 5.770 1.112 52.450", "Si 1.921 3.335 53.209", "Si 1.883 1.137 45.534", "Si 5.705 3.376 43.944", "Ni 7.662 0.022 46.276", "Si 7.691 0.005 48.606", "Si 3.815 2.243 47.042", "Ni 1.921 5.559 49.362", "Si 1.920 5.558 51.691", "Si 1.922 1.113 50.159", "Ni -0.004 4.446 52.450", "Si 7.695 0.001 53.209", "Si -0.042 4.470 45.529", "Si 7.630 0.042 43.942", "Ni 5.738 3.357 46.278", "Si 5.766 3.339 48.606", "Si 1.891 5.577 47.043", "Ni 3.846 2.225 49.360", "Si 3.845 2.224 51.691", "Si -0.003 4.447 50.159", "Ni 1.921 1.112 52.450", "Si 5.771 3.335 53.209"]}, "notes_on_the_results": {"warnings": ["On some of the other sites r²SCAN's Fermi level reaches a band edge, which limits their shifts."]}, "run_times": ["r²SCAN relaxation in our DFT code, 17 runs (144 atoms): 118 to 287 s each on 16 vCPUs (AMD EPYC).", "search of the dopant's sites with the learned potential PET-MAD (144 atoms): 534 s on 16 vCPUs (AMD EPYC).", "r²SCAN single point in our DFT code, 24 runs (144 atoms): 93 to 454 s each on 16 vCPUs (AMD EPYC).", "HSE06 single point in our DFT code, 12 runs (144 atoms): 219 to 426 s each on 32 vCPUs (AMD EPYC).", "r²SCAN relaxation in our DFT code, 4 runs (576 atoms): 659 to 914 s each on 60 vCPUs (AMD EPYC, Intel Xeon).", "r²SCAN single point in our DFT code, 4 runs (576 atoms): 798 to 2,272 s each on 60 vCPUs (AMD EPYC, Intel Xeon).", "r²SCAN band edges of a bulk crystal in our DFT code, 2 runs (2 atoms): 5 s each on 16 vCPUs (AMD EPYC).", "HSE06 band edges of a bulk crystal in our DFT code (2 atoms): 7 s on 16 vCPUs (AMD EPYC)."]}